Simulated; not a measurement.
{"step": "ZrI4* + H* → ZrI3* + HI*", "face": "D0₂₃-ZrAl₃(110)", "about": "Part of a network of reactions for the thermal atomic layer deposition of ZrAl3 on itself. The slab was cut from the crystal at rev-vdW-DF2's lattice (a = 4.007, c = 17.296 Å), and is 8.6 Å thick, with its lowest 57% of atoms held and Al outermost. In rev-vdW-DF2 it had the lowest surface energy of 26 endings of 5 low-index faces that aren't polar, each in its smallest cell, at chemical potentials midway between those of the film's equilibria with its two neighbouring solids. In rev-vdW-DF2's tests of this slab with Cl, CO and an adatom, a finer k-mesh than the energies' moved an energy of adsorption by up to 0.03 eV (1.9%), a wider cell (where the site was the same) by 0.01 eV (0.7%), and more held layers by 0.05 eV (3.6%), where the percentages are of those energies' mean size. The film is taken to be this form of the crystal, though it may grow in another, or be amorphous.", "method": "Plane-wave PAW DFT in our DFT code. rev-vdW-DF2 made the structures and vibrations, from starts that learned potentials proposed, and r²SCAN+rVV10, optB88-vdW and RPBE are single points on those structures. optB88-vdW is close kin to rev-vdW-DF2, so their agreement shows little, and RPBE has no dispersion, so it binds large fragments too weakly. A star marks what is adsorbed. Each fragment is alone in its cell on a clean face, where a film that grows is crowded and rough. Energies are electronic, with no zero-point energy unless they say so. The slab is Al66Zr18, with its lowest 48 atoms held, in a cell of 1.47 nm² by 25 Å, with a dipole correction. Its k-mesh is 2×2 shifted for structures and 3×3 shifted for energies, which are extrapolated from a Gaussian smearing of 0.2 eV. Each energy had a search for lower electronic states. rev-vdW-DF2's also tested for a magnet, and the other methods have spin only where it found one. Wavenumbers are with the slab held still, so by the reduced mass the stretch of a bond to one of its atoms is too low, by up to about half where that atom is much the lighter. Reactants and products are each at their lowest found, and apart, from runs that aren't among those timed here. For a metal complex that any cycle doses, a whole silane, H2, O2, O3 and N2O, that is only among the forms in which it lands from the gas. Atoms count as bonded within 1.22 times the sum of their covalent radii plus 0.1 Å, and hollows of different stacking aren't told apart.", "search": "The learned potential PET-MAD began 18 scans and 40 guesses with the bonds half made, and refined the lowest. Another learned potential climbed from 32 copies of the lowest tops. DFT tried 2 of the lowest paths, and a lower one may exist. Moves between sites and conformers are taken to be faster than the step. One calculator jumped between all these structures, which is the likely cause of any warning on its trajectory's energy.", "known_errors": ["Against 15 barriers of small molecules on Ru, Rh, Ir and NiAl, derived from measurements (three are those of functionals that match molecular beams, one of them RPBE), the mean absolute error was 0.41 eV (46% of the mean size) in rev-vdW-DF2, 0.50 (55%) in r²SCAN+rVV10, 0.35 (39%) in optB88-vdW and 0.16 (18%) in RPBE. On average rev-vdW-DF2 put the 7 from the gas 0.56 eV (77%) too low, the 5 splittings on the surface 0.29 eV (31%) too low and the 3 recombinations 0.28 eV (22%) too high. In rev-vdW-DF2, 29 differences between them of over 0.2 eV (0.87 on average) were 58% off, and 86% had the right sign. So rev-vdW-DF2 missed our pass mark (0.2 eV and 25%, with differences under 50% off and 85% right in sign). RPBE met it. Trends between faces are barely tested. No measured case had a halogen, a precursor or a large ligand, or was on Mo or a silicide.", "In all 26 whole reactions that were checked against tabulated enthalpies (of metal halides, carbonyls and RuO₄), all four methods put the way from the gaseous precursor to the film too far uphill, by a mean 1.6 to 1.9 eV a molecule (47% to 57% of the mean size). Their spread doesn't show this error, and how it's shared among the steps is unknown.", "A random 162 steps were searched again on PET-MAD alone, about three times as hard and from another seed. In rev-vdW-DF2 its top was over 0.1 eV lower (about 14% of a typical barrier) in 24, and that much higher in 11. Only 10 of the lower ones were converged saddles that lead to the products, and those were at most 0.5 eV lower.", "As a test of the program alone, VASP made r²SCAN+rVV10 single points on the same structures for 1099 steps of smaller fragments without spin. Its barriers differed from our DFT code's by a mean 0.004 eV (0.6% of their mean size), and by at most 0.03."], "outcome": "The top is a saddle that was converged on DFT's forces, with a negative curvature along its mode. DFT relaxations from its two sides gave the structures before and after it. Those could stop at 0.05 eV/Å, so either may be a shelf and no true minimum. It's the highest point of a path of several stages, not all of which DFT followed.", "top_above_the_reactants_eV": {"rev-vdW-DF2": 2.19, "r²SCAN+rVV10": 2.36, "optB88-vdW": 2.23, "RPBE": 2.15, "range": "0.21 eV, 9% of their mean size (0.17 eV without RPBE)"}, "reaction_energy_eV": {"rev-vdW-DF2": 1.95, "r²SCAN+rVV10": 2.13, "optB88-vdW": 1.97, "RPBE": 1.67, "range": "0.46 eV, 24% of their mean size (0.18 eV without RPBE)", "signs": "agree"}, "rates": {"about": "By transition-state theory, at kT/h over the highest in free energy of the top and the two sides, with no tunnelling, diffusion or count of equivalent paths. Where two fragments meet, a constant is per site, and is to be multiplied by both coverages. The adsorbate's atoms vibrate harmonically on a rigid slab, with imaginary modes and those under 50 cm⁻¹ raised to that, which understates the entropy of what is loosely bound.", "°C": [200, 300, 400], "forward": {"rev-vdW-DF2_zero_point_change_to_the_top_eV": -0.06, "rev-vdW-DF2_prefactor_over_the_top_at_300_°C_per_s": "1.7e+13", "log10_rate_constant_per_s": {"rev-vdW-DF2": [-9.5, -5.5, -2.7], "r²SCAN+rVV10": [-11.3, -7.0, -3.9], "optB88-vdW": [-9.9, -5.8, -2.9], "RPBE": [-9.1, -5.1, -2.3], "range": [2.2, 1.9, 1.6], "range_without_RPBE": [1.8, 1.5, 1.2]}}, "backward": {"rev-vdW-DF2_zero_point_change_to_the_top_eV": -0.02, "rev-vdW-DF2_prefactor_over_the_top_at_300_°C_per_s": "1.0e+12", "log10_rate_constant_per_s": {"rev-vdW-DF2": [9.5, 10.0, 10.3], "r²SCAN+rVV10": [9.7, 10.1, 10.4], "optB88-vdW": [9.4, 9.8, 10.2], "RPBE": [7.0, 7.9, 8.5], "range": [2.7, 2.2, 1.9], "range_without_RPBE": [0.3, 0.3, 0.2]}}}, "in_rev-vdW-DF2": {"apart": {"ZrI4*": "Zr to 4 Al and 1 Zr; I to 1 Al (×4)", "H*": "H to 2 Al", "ZrI3*": "Zr to 5 Al; I to 1 Al (×3)", "HI*": "no bond to the slab"}, "along_the_path": {"before": {"eV_against_the_top_on_the_structures_mesh": -1.56, "parting_Zr1–I5_Å": 3.09, "forming_I5–H6_Å": 3.01, "bonded": "Zr to 4 Al and 1 Zr; I to 1 Al (×3); I to 2 Al"}, "top": {"eV_against_the_top_on_the_structures_mesh": 0.0, "parting_Zr1–I5_Å": 3.07, "forming_I5–H6_Å": 1.81, "bonded": "Zr to 4 Al and 1 Zr; I to 1 Al (×4)"}, "after": {"eV_against_the_top_on_the_structures_mesh": -0.23, "parting_Zr1–I5_Å": 3.06, "forming_I5–H6_Å": 1.72, "bonded": "Zr to 4 Al and 1 Zr; I to 1 Al (×3)"}}, "at_the_top": {"bonds_to_the_slab_Å": {"Zr1–Zr(s)": [3.07], "Zr1–Al(s)": [3.13, 3.15, 3.2, 3.25], "I2–Al(s)": [2.76], "I3–Al(s)": [2.85], "I4–Al(s)": [2.82], "I5–Al(s)": [2.92]}, "own_bonds_Å": {"Zr1–I2": 2.94, "Zr1–I3": 2.88, "Zr1–I4": 2.9, "Zr1–I5": 3.07, "I5–H6": 1.81}, "bader_charge_e": -0.93, "bader_charges_e": {"Zr1": 1.27, "I2": -0.64, "I3": -0.6, "I4": -0.62, "I5": -0.18, "H6": -0.16}, "work_function_eV": {"clean": 4.21, "with_it": 4.23}, "d_band_centre_of_the_bonded_atoms_when_clean_eV": 1.24, "largest_move_of_a_slab_atom_Å": 0.11, "wavenumbers_cm-1": "402i 18 27 31 55 62 67 69 73 78 83 94 104 148 167 177 339 1180", "structure_Å": "Zr1 0.00 0.00 1.67; I2 -0.33 2.70 2.77; I3 2.73 0.21 2.57; I4 0.19 -2.74 2.57; I5 -2.88 -0.36 2.67; H6 -1.81 -0.13 4.12; Zr(s) -0.15 0.18 -1.39; Al(s) -0.71 2.67 0.04; Al(s) -2.67 0.69 -0.05; Al(s) 2.50 -0.35 -0.21; Al(s) 0.44 -2.46 -0.22"}}, "run_times": ["a search for a fragment's poses with the learned potential PET-MAD (89 atoms): 1,055 s on 16 vCPUs (Intel Xeon).", "a search for a step's saddles with the learned potential PET-MAD (90 atoms): 1,964 s on 16 vCPUs (AMD EPYC).", "rev-vdW-DF2 search for a saddle and its ends in our DFT code, with the learned potential PET-MAD choosing the steps, 2 runs (90 atoms): 475 to 3,618 s each on 16 vCPUs (Intel Xeon).", "rev-vdW-DF2 relaxation of a slab in our DFT code (84 atoms): 34 s on 16 vCPUs (Intel Xeon).", "rev-vdW-DF2 single point on a slab in our DFT code, with a search for lower electronic states, 3 runs (84 to 90 atoms): 63 to 377 s each on 16 vCPUs (AMD EPYC, Intel Xeon).", "r²SCAN+rVV10 single point on a slab in our DFT code, with a search for lower electronic states, 2 runs (84 to 90 atoms): 99 to 392 s each on 16 vCPUs (AMD EPYC, Intel Xeon).", "optB88-vdW single point on a slab in our DFT code, with a search for lower electronic states, 2 runs (84 to 90 atoms): 56 to 60 s each on 16 vCPUs (AMD EPYC).", "RPBE single point on a slab in our DFT code, with a search for lower electronic states, 2 runs (84 to 90 atoms): 31 to 108 s each on 16 vCPUs (AMD EPYC, Intel Xeon).", "searches for saddles and their ends with a learned potential, and not DFT (90 atoms): 22 s on one shared H100.", "rev-vdW-DF2 force constants of an adsorbate by finite differences in our DFT code (90 atoms): 876 s on 16 vCPUs (Intel Xeon)."]}